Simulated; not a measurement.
{"molecule": "RuF2(OH)", "what": "The cross section and rate for the ionisation of difluoro(hydroxo)ruthenium by electrons, with its polarisability, in the gas", "formula": "HF2ORu", "ligands": {"OH": "hydroxo"}, "about": "Each species is calculated as one molecule in vacuum, in its lowest form found. Molecules are chosen to fill series, and some have never been made.", "series": ["The ions of MF2(OH), in the gas", "The ions of RuF2X, in the gas", "The ions of RuFₙ(OH), in the gas", "The ions of RuF₃₋ₙ(OH)ₙ, in the gas"], "method": {"structure": "The lowest form found of the neutral, a quartet, from starts that the learned potential OrbMol-v2 proposed. It was relaxed in ωB97X-D3(BJ), in PySCF.", "cross_section": "The binary-encounter-Bethe (BEB) model of Kim and Rudd (Phys. Rev. A 50, 3954), a formula with no fitted constant, on the binding and kinetic energies of Hartree–Fock orbitals from PySCF 2.15.1. Those are in def2-TZVP. The level with the largest share (92%) of the orbital that ωB97X-D3(BJ)'s ion lacks is moved to ωB97M-V's vertical ionisation energy, as is any that lies above that, and the others keep Hartree–Fock's energies, which are often too deep. The rates depend strongly on those levels, so they're rougher than the peak. It's the total over all the ions that a collision gives, but leaves out excitation followed by autoionisation. Orbitals of like energies are listed together. Atoms beyond Ne have that basis uncontracted, and SBKJC core potentials, after Huo and Kim (Chem. Phys. Lett. 319, 576). Ionisation from those cores is left out.", "on_G₀W₀'s_levels": "The same sum, on ωB97X-D3(BJ)'s orbitals in that basis, with their binding energies from PySCF's G₀W₀ (density-fitted, by analytic continuation), and with no level moved. Each estimates a band of the photoelectron spectrum, without spin–orbit coupling, though beyond about 20 eV a real band often breaks up into satellites. Levels that DFT puts deeper than 40 eV only keep DFT's energies, and are marked so. A level's make-up is Löwdin's, in the free atoms' orbitals. Each spin has levels of its own, which only roughly stand for the ion's multiplets.", "dipole_and_polarisability": "ωB97M-V without its VV10 term, in PySCF, with all electrons in x2c-TZVPPall and diffuse functions. The polarisability is the electronic part alone, from the dipole in small static fields."}, "checks_against_measurements": ["On 1 measured peak cross section of a transition metal's compound, BEB on Hartree–Fock's levels is off by 0.30 Å² (2.0%), but that is too few to judge. BEB on G₀W₀'s levels is off by 9.7%.", "The rates, and the cross sections away from the peak, aren't checked.", "On 23 measured first photoelectron bands of transition metals' compounds (mostly closed shells), G₀W₀ is off by a mean of 0.25 eV (2.6%) and at most 0.7 eV, which passes the limit of 5% that was set beforehand. Their deeper levels aren't checked.", "On 16 measured polarisabilities (of hydrides, halides, three metallocenes and OsO4), ωB97M-V is off by a mean of 0.31 Å³ (3.6%), which passes the limit of 6% that was set beforehand, as do its trends. It had no case like this one, so this counts as unchecked."], "doubts": ["Some of these results are doubtful; see the notes after them."], "vertical_ionisation_energy_eV": {"ωB97M-V": 10.41, "PBE0-D3(BJ)": 10.27, "r²SCAN-D4": 9.88, "B2GP-PLYP-D3(BJ)": 10.99, "CCSD(T)": 10.42}, "Hartree–Fock_orbitals_[binding_eV,kinetic_eV,electrons]": [[13.0, 64.0, 1], [13.0, 74.4, 1], [13.1, 78.0, 1, "moved to the ionisation energy"], [13.6, 62.3, 1], [14.8, 72.7, 1], [14.8, 91.7, 1], [15.3, 61.9, 1], [15.4, 82.4, 1], [16.4, 81.1, 3], [16.7, 71.3, 1], [16.7, 80.1, 2], [17.2, 78.0, 2], [17.4, 79.8, 1], [18.7, 66.2, 2], [19.2, 55.6, 1], [19.6, 74.6, 2], [20.2, 70.8, 1], [35.7, 74.4, 2], [41.3, 106.5, 3], [42.0, 104.8, 1], [60.9, 60.6, 3], [67.0, 60.3, 2], [68.1, 60.7, 1], [89.0, 37.6, 1], [94.4, 37.4, 1], [559.7, 794.5, 2], [714.4, 1013.4, 4]], "BEB_cross_section_Å²": {"12 eV": 0.0523, "15 eV": 0.275, "20 eV": 1.37, "30 eV": 3.81, "50 eV": 6.29, "70 eV": 7.29, "100 eV": 7.74, "200 eV": 7.03, "500 eV": 4.61, "1000 eV": 2.92}, "its_peak": {"eV": 108, "Å²": 7.76}, "BEB_rate_coefficient_for_Maxwellian_electrons_m³_per_s": {"kT = 2 eV": {"value": 4.9e-17, "with_the_methods'_highest_and_lowest_ionisation_energies": [4.2e-17, 5.9e-17]}, "kT = 3 eV": {"value": 5.7e-16, "with_the_methods'_highest_and_lowest_ionisation_energies": [5.2e-16, 6.2e-16]}, "kT = 5 eV": {"value": 5.2e-15, "with_the_methods'_highest_and_lowest_ionisation_energies": [5e-15, 5.4e-15]}, "kT = 10 eV": {"value": 3.6e-14, "with_the_methods'_highest_and_lowest_ionisation_energies": [3.6e-14, 3.7e-14]}}, "on_G₀W₀'s_levels": {"G₀W₀_levels_[binding_eV,kinetic_eV,electrons,make-up]": [[10.4, 73.1, 1, "81% Ru 4d"], [10.5, 86.6, 1, "44% Ru 4d, 34% O 2p"], [11.4, 68.6, 1, "49% Ru 4d, 32% O 2p"], [11.6, 91.0, 1, "56% Ru 4d, 43% F 2p"], [11.7, 71.3, 1, "80% Ru 4d"], [12.0, 67.4, 1, "76% O 2p, 20% F 2p"], [13.0, 76.0, 1, "53% O 2p, 40% F 2p"], [13.3, 62.7, 1, "71% O 2p"], [14.1, 80.5, 2, "95% F 2p"], [14.2, 69.4, 1, "40% O 2p, 32% Ru 4d"], [14.5, 86.2, 2, "94% F 2p"], [14.8, 78.8, 3, "84% F 2p"], [15.1, 71.7, 1, "69% F 2p, 23% Ru 4d"], [16.2, 74.3, 2, "62% F 2p, 30% Ru 4d"], [16.4, 69.3, 1, "47% Ru 4d, 45% F 2p"], [16.9, 73.1, 1, "51% F 2p, 21% Ru 4d"], [17.3, 60.5, 2, "52% O 2p"], [30.8, 75.3, 2, "76% O 2s"], [35.4, 108.1, 3, "95% F 2s"], [36.0, 106.1, 1, "89% F 2s"], [54.7, 60.5, 3, "99% Ru 4p", "DFT's"], [57.3, 60.6, 3, "99% Ru 4p", "DFT's"], [78.4, 37.6, 1, "99% Ru 4s", "DFT's"], [80.6, 37.6, 1, "99% Ru 4s", "DFT's"], [523.6, 793.9, 2, "100% O 1s", "DFT's"], [673.1, 1012.9, 4, "100% F 1s", "DFT's"]], "BEB_cross_section_Å²": {"12 eV": 0.135, "15 eV": 0.798, "20 eV": 2.69, "30 eV": 5.59, "50 eV": 8.38, "70 eV": 9.43, "100 eV": 9.79, "200 eV": 8.64, "500 eV": 5.55, "1000 eV": 3.49}, "its_peak": {"eV": 99, "Å²": 9.79}, "BEB_rate_coefficient_for_Maxwellian_electrons_m³_per_s": {"kT = 2 eV": 1.2e-16, "kT = 3 eV": 1.2e-15, "kT = 5 eV": 9.4e-15, "kT = 10 eV": 5.5e-14}, "agreement": "Its first level, at 10.36 eV, is 1% below ωB97M-V's vertical ionisation energy without its spin–orbit shift. Its peak is 26% above that on Hartree–Fock's levels, and its rate at kT = 3 eV is 115% above theirs."}, "in_ωB97M-V": {"dipole_moment_D": 1.23, "mean_polarisability_Å³": 6.03}, "atoms_in_ωB97X-D3(BJ)_Å": "Ru 0.000 0.000 0.000; F 0.389 -0.349 -1.784; F 0.076 0.763 1.693; O -1.059 -1.485 0.377; H -0.562 -2.260 0.665", "notes_on_the_results": {"doubts": ["In the reference determinant of CCSD(T), RuF2(OH)⁺ at the neutral's structure is a mixture of spins (⟨S²⟩ is 2.58, against 2.00 for a pure triplet), which makes CCSD(T) and B2GP-PLYP-D3(BJ) less sure."]}, "run_times": ["ωB97X-D3(BJ) relaxations of a neutral species, with its vibrations, and its single points in four functionals and with spin–orbit coupling, and its ions at that structure, its Hartree–Fock orbitals and its dipole in small fields, in PySCF (5 atoms): 902 s on 4 vCPUs (AMD EPYC).", "ωB97X-D3(BJ) single points of a neutral and its cation, with the neutral's Hartree–Fock orbitals and G0W0 levels, in PySCF (5 atoms): 60 s on 4 vCPUs (AMD EPYC)."]}